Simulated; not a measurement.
{"series": "The residual resistivity of IrAl (CsCl type) with vacancies on sites of Ir", "what_changes": "their number", "about": "These values are gathered from the members' own records, and the series may have further members that aren't given here. A pair of members is compared in the methods that have both. The methods disagree on it if two put it in opposite orders, each by more than any stated margin, and it's otherwise too close to tell if one is within that margin. Signs are counted likewise. A percentage is null where the mean size is within the margin. Agreement between methods doesn't show that they're right.", "quantities": [{"quantity": "the residual resistivity, in µΩ·cm", "methods_and_checks": ["The Kubo–Greenwood formula on plane-wave DFT in VASP, with our own extrapolation from an added scattering rate η to none, in three random supercells of about 200 sites, with their atoms at rest after relaxations by a learned potential and then PBEsol. The cells' scatter leaves a value unsure by several per cent or more, in all the methods alike, so close members' order is unsure. We didn't calculate whether a crystal would hold so much disorder. We compared about 680 of our results with about 3 defects for each 100 sites, in PBEsol, with the dilute limit by another method and program, which they needn't match exactly. In hosts with ample carriers, about 530 defects with no spin gave a median of 0.99 times that limit, with four fifths between 0.78 and 1.22 times, and all between 0.3 and 2.5. Another 70 weak scatterers, whose limit is under 5 µΩ·cm, gave 0.8 to 2.3 times, and 34 that were run with spin 0.2 to 1.9. In semimetals and other hosts with few carriers, 46 gave 0.1 to 3.3 times. That leaves out the cases that we call unresolved and ten whose guests lay in another place, and no larger amount was compared. The functionals share these errors, so their spread is no bound on them. This method narrowly passed its lab check on crystals. r²SCAN (or PBEsol, for three with moments) was off by a factor of 1.32 on average, where our limit for passing is 1.35, against the measured residual resistivities of 21 crystals with 2 to 26% of vacancies or solutes. It gave 0.6 to 1.3 times the measured value, but 3.5 times for one nitride whose perfect crystal is unstable. It put in the right order all ten pairs that differ only in amount, and whose measured values differ by over 20%. None had interstitials or exchanged atoms, and none was of NiAl, TiN, Ru, Mo, Rh or Ir."], "members": [{"member": "2.8 for each 100 of all its sites, which is 6% of its Ir sites", "note": "In r²SCAN, PBEsol and LDA the cells differ so much that the value is over 15% unsure. In r²SCAN, PBEsol and LDA a higher range of η moves the value by over 20%. The perfect crystal should give zero, but gives 2.2 µΩ·cm in LDA, as the fit can take low transitions between a crystal's own bands for scattering. This value may be too high by about as much. Spin–orbit coupling, which these values lack, raised the resistivity of a lone defect of their sort by 69% in our other runs.", "r²SCAN": 25.1, "PBEsol": 24.2, "LDA": 23.6}, {"member": "6.1 for each 100 of all its sites, which is 12% of its Ir sites", "note": "In r²SCAN, PBEsol and LDA the cells differ so much that the value is over 15% unsure. Spin–orbit coupling, which these values lack, raised the resistivity of a lone defect of their sort by 69% in our other runs.", "r²SCAN": 71.1, "PBEsol": 75.8, "LDA": 76.9}, {"member": "11.8 for each 100 of all its sites, which is 24% of its Ir sites", "note": "Spin–orbit coupling, which these values lack, raised the resistivity of a lone defect of their sort by 69% in our other runs.", "r²SCAN": 130.0, "PBEsol": 131.0, "LDA": 131.0}], "agreement": {"margin": 2.0, "all methods": {"on_each_member's_sign": {"agree": 3, "disagree": 0}, "on_each_pair's_order": {"agree": 3, "disagree": 0}}, "PBEsol against r²SCAN": {"on_each_member's_sign": {"agree": 3, "disagree": 0}, "on_each_pair's_order": {"agree": 3, "disagree": 0}, "mean_difference": 1.6, "mean_absolute_difference_as_percent_of_the_mean_size": 2.9, "mean_absolute_difference_in_changes_between_members_as_percent_of_their_mean_size": 5.3}, "LDA against r²SCAN": {"on_each_member's_sign": {"agree": 3, "disagree": 0}, "on_each_pair's_order": {"agree": 3, "disagree": 0}, "mean_difference": 1.77, "mean_absolute_difference_as_percent_of_the_mean_size": 3.7, "mean_absolute_difference_in_changes_between_members_as_percent_of_their_mean_size": 7.0}}}]}